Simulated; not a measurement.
{"formula": "Ba3YPt2O9", "space_group": "P-3m1", "property": "plasma frequency and Fermi velocity", "method": {"name": "r²SCAN", "program": "The DFT code and BoltzTraP2 26.3.1", "known_error": "In our tests on 28 metals, its plasma frequencies missed the measured ones by 13% in the median and were mostly too high, most of all in the magnets Fe and FeSn, at 1.7 and 2.6 times the measured."}, "notes": ["BoltzTraP2 interpolated the bands from 101 irreducible k-points. The sums over the Fermi surface are at 300 K, without spin–orbit coupling. The plasma frequency is Drude's, unscreened. All electrons are taken to have one mean free path λ, which isn't calculated. Correlations that make electrons heavier are left out.", "These are the figures of the magnetic order that is given, and can change much with that order.", "The remaining notes are on the crystal's structure and ground state.", "Without a U, r²SCAN can turn an insulating oxide or halide with moments into a metal.", "r²SCAN can give a metal moments that are too large, or that the real one lacks, and can choose the wrong order."], "caution": "The crystal's structure or ground state is in some doubt; see the notes after the results.", "structure": {"cell": {"a": 5.841, "c": 7.192}, "sites": [["Ba", "1a", 0, 0, 0], ["Ba", "2d", "1/3", "2/3", 0.3204], ["Y", "1b", 0, 0, 0.5], ["Pt", "2d", "1/3", "2/3", 0.8372], ["O", "3e", 0.5, 0, 0], ["O", "6i", 0.1759, 0.8241, 0.6791]], "relaxed_in": "r²SCAN", "starting_structure": "a calculated one from the Alexandria database"}, "values": {"plasma_frequency_eV": 1.12, "rms_fermi_velocity_1e5_m_per_s": 1.08, "resistivity_times_mean_free_path_1e-16_ohm_m2": 46.1, "lowest_plasma_frequency_eV": 1.02, "highest_plasma_frequency_eV": 1.17, "resistivity_times_mean_free_path_along_best_axis_1e-16_ohm_m2": 43.7, "resistivity_times_mean_free_path_along_worst_axis_1e-16_ohm_m2": 51.9, "spin_polarisation_of_current_percent": -99}, "ground_state": {"method": "r²SCAN", "program": "dft", "energy_above_hull_meV_per_atom": 49, "magnetic_order": "ferromagnetic"}, "notes_on_the_results": {"notes": ["The plasma frequency is 1.17 eV in the ab plane and 1.02 along c, with a root mean square of 1.12.", "The resistivity times λ is 43.7 × 10⁻¹⁶ Ω m² in the ab plane and 51.9 along c, with a harmonic mean of 46.1.", "The mean plasma frequency is 0.08 eV for the majority spin and 1.12 eV for the minority spin, which add in squares. In these sums the two spins have 0.01 and 0.57 states per eV and atom, with root-mean-square velocities of 0.64 and 1.09 × 10⁵ m/s. With one relaxation time, the current's spin polarisation is 99%, in favour of the minority spin.", "The remaining notes are on the crystal's structure and ground state.", "The Pt ions lie on a symmetry axis and, by a rough count from the net moment, may have their d level partly filled. Uniform strains that split it led to no clearly lower state, but no run started from a Jahn–Teller distortion that alternates from ion to ion. So r²SCAN could have missed a gap that needs such a distortion, or an order of the orbitals or charges.", "The ground state's Fermi level lies about 0.2 eV below a gap of about 1.1 eV, with 1 hole between them for every 15 atoms.", "The moments vanish in a run with spin–orbit coupling, so the magnetic order that is given may exist only without it."]}, "run_times": {"this_property": ["r²SCAN single point with band energies, 3 runs (15 atoms, 486 k-points, spin-polarised): from 21 s (bands at 55 k-points) to 34 s (bands at 320 k-points) on 16 vCPUs (AMD EPYC), summing to 78 s.", "BoltzTraP2, band interpolation and Boltzmann transport, 2 runs (15 atoms): 3 s (9 bands, 55 irreducible k-points) and 3 s (10 bands, 101 irreducible k-points) on 4 vCPUs (AMD EPYC).", "Together these used 21 vCPU-minutes."]}}